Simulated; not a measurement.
{"step": "TiCpCl3* + Si* → TiCpCl2* + SiCl*", "abbreviations": {"Cp": "cyclopentadienyl, C5H5"}, "face": "C54-TiSi₂(111)", "about": "Part of a network of reactions for the thermal atomic layer deposition of TiSi2 on itself. The slab was cut from the crystal at rev-vdW-DF2's lattice (a = 4.805, b = 8.267, c = 8.541 Å), and is 6.9 Å thick, with its lowest 42% of atoms held and Si outermost. In rev-vdW-DF2 it had the lowest surface energy of 26 endings of 9 low-index faces that aren't polar, each in its smallest cell, at chemical potentials midway between those of the film's equilibria with its two neighbouring solids. In rev-vdW-DF2's tests of this slab with Cl, CO and an adatom, a finer k-mesh than the energies' moved an energy of adsorption by up to 0.01 eV (1.1%), a wider cell (where the site was the same) by 0.006 eV (0.5%), and more held layers by 0.04 eV (3.5%), where the percentages are of those energies' mean size. The film is taken to be this form of the crystal, though it may grow in another, or be amorphous.", "method": "Plane-wave PAW DFT in our DFT code. rev-vdW-DF2 made the structures and vibrations, from starts that learned potentials proposed, and r²SCAN+rVV10, optB88-vdW and RPBE are single points on those structures. optB88-vdW is close kin to rev-vdW-DF2, so their agreement shows little, and RPBE has no dispersion, so it binds large fragments too weakly. A star marks what is adsorbed. Each fragment is alone in its cell on a clean face, where a film that grows is crowded and rough. Energies are electronic, with no zero-point energy unless they say so. The slab is Ti32Si64, with its lowest 40 atoms held, in a cell of 1.82 nm² by 27.5 Å, with a dipole correction. Its k-mesh is 2×2 shifted for structures and 2×2 shifted for energies, which are extrapolated from a Gaussian smearing of 0.2 eV. Each energy had a search for lower electronic states. rev-vdW-DF2's also tested for a magnet, and the other methods have spin only where it found one. Wavenumbers are with the slab held still, so by the reduced mass the stretch of a bond to one of its atoms is too low, by up to about half where that atom is much the lighter. Reactants and products are each at their lowest found, and apart, from runs that aren't among those timed here. For a metal complex that any cycle doses, a whole silane, H2, O2, O3 and N2O, that is only among the forms in which it lands from the gas. Atoms count as bonded within 1.22 times the sum of their covalent radii plus 0.1 Å, and hollows of different stacking aren't told apart.", "search": "The learned potential PET-MAD began 36 scans and 80 guesses with the bonds half made, and refined the lowest. Another learned potential climbed from 32 copies of the lowest tops. DFT tried 1 of the lowest paths, and a lower one may exist. Moves between sites and conformers are taken to be faster than the step. One calculator jumped between all these structures, which is the likely cause of any warning on its trajectory's energy.", "known_errors": ["Against 15 barriers of small molecules on Ru, Rh, Ir and NiAl, derived from measurements (three are those of functionals that match molecular beams, one of them RPBE), the mean absolute error was 0.41 eV (46% of the mean size) in rev-vdW-DF2, 0.50 (55%) in r²SCAN+rVV10, 0.35 (39%) in optB88-vdW and 0.16 (18%) in RPBE. On average rev-vdW-DF2 put the 7 from the gas 0.56 eV (77%) too low, the 5 splittings on the surface 0.29 eV (31%) too low and the 3 recombinations 0.28 eV (22%) too high. In rev-vdW-DF2, 29 differences between them of over 0.2 eV (0.87 on average) were 58% off, and 86% had the right sign. So rev-vdW-DF2 missed our pass mark (0.2 eV and 25%, with differences under 50% off and 85% right in sign). RPBE met it. Trends between faces are barely tested. No measured case had a halogen, a precursor or a large ligand, or was on Mo or a silicide.", "In all 26 whole reactions that were checked against tabulated enthalpies (of metal halides, carbonyls and RuO₄), all four methods put the way from the gaseous precursor to the film too far uphill, by a mean 1.6 to 1.9 eV a molecule (47% to 57% of the mean size). Their spread doesn't show this error, and how it's shared among the steps is unknown.", "A random 162 steps were searched again on PET-MAD alone, about three times as hard and from another seed. In rev-vdW-DF2 its top was over 0.1 eV lower (about 14% of a typical barrier) in 24, and that much higher in 11. Only 10 of the lower ones were converged saddles that lead to the products, and those were at most 0.5 eV lower.", "As a test of the program alone, VASP made r²SCAN+rVV10 single points on the same structures for 1099 steps of smaller fragments without spin. Its barriers differed from our DFT code's by a mean 0.004 eV (0.6% of their mean size), and by at most 0.03."], "outcome": "The top is a saddle that was converged on DFT's forces, with a negative curvature along its mode. DFT relaxations from its two sides gave the structures before and after it. Those could stop at 0.05 eV/Å, so either may be a shelf and no true minimum. It's the highest point of a path of several stages, not all of which DFT followed. The saddle's mode hardly changes the reacting Ti–Cl or Cl–Si distance, so it's mainly another motion, such as a turn, a slide or an approach to the slab.", "top_above_the_reactants_eV": {"rev-vdW-DF2": 0.46, "r²SCAN+rVV10": 0.41, "optB88-vdW": 0.64, "RPBE": 1.21, "range": "0.80 eV, 118% of their mean size (0.23 eV without RPBE)"}, "reaction_energy_eV": {"rev-vdW-DF2": -0.34, "r²SCAN+rVV10": -0.26, "optB88-vdW": -0.18, "RPBE": 0.17, "range": "0.51 eV, 215% of their mean size (0.16 eV without RPBE)", "signs": "differ, but only by RPBE's"}, "rates": {"about": "By transition-state theory, at kT/h over the highest in free energy of the top and the two sides, with no tunnelling, diffusion or count of equivalent paths. Where two fragments meet, a constant is per site, and is to be multiplied by both coverages. The adsorbate's atoms vibrate harmonically on a rigid slab, with imaginary modes and those under 50 cm⁻¹ raised to that, which understates the entropy of what is loosely bound.", "°C": [200, 300, 400], "forward": {"rev-vdW-DF2_zero_point_change_to_the_top_eV": -0.01, "rev-vdW-DF2_prefactor_over_the_top_at_300_°C_per_s": "1.7e+11", "log10_rate_constant_per_s": {"rev-vdW-DF2": [6.4, 7.3, 7.9], "r²SCAN+rVV10": [7.0, 7.7, 8.3], "optB88-vdW": [4.5, 5.7, 6.5], "RPBE": [-1.5, 0.7, 2.3], "range": [8.5, 7.0, 6.0], "range_without_RPBE": [2.5, 2.0, 1.8]}}, "backward": {"rev-vdW-DF2_zero_point_change_to_the_top_eV": -0.01, "rev-vdW-DF2_prefactor_over_the_top_at_300_°C_per_s": "3.8e+11", "log10_rate_constant_per_s": {"rev-vdW-DF2": [3.2, 4.6, 5.7], "r²SCAN+rVV10": [4.5, 5.7, 6.6], "optB88-vdW": [2.9, 4.4, 5.5], "RPBE": [0.6, 2.5, 3.9], "range": [3.9, 3.2, 2.7], "range_without_RPBE": [1.6, 1.3, 1.1]}}}, "in_rev-vdW-DF2": {"apart": {"TiCpCl3*": "no bond to the slab", "Si*": "Si to 3 Si and 2 Ti", "TiCpCl2*": "Ti to 2 Si and 1 Ti; Cl to 1 Ti", "SiCl*": "Si to 3 Si and 2 Ti"}, "along_the_path": {"before": {"eV_against_the_top_on_the_structures_mesh": -0.23, "parting_Ti1–Cl13_Å": 2.51, "forming_Cl13–Si15_Å": 3.07, "bonded": "Ti to 1 Si; Cl to 1 Ti (×2); Cl to 1 Si; Si to 2 Si and 2 Ti"}, "top": {"eV_against_the_top_on_the_structures_mesh": 0.0, "parting_Ti1–Cl13_Å": 2.64, "forming_Cl13–Si15_Å": 2.26, "bonded": "Ti to 2 Si; Cl to 1 Ti; Cl to 1 Si; Si to 2 Si and 3 Ti"}, "after": {"eV_against_the_top_on_the_structures_mesh": -0.67, "parting_Ti1–Cl13_Å": 3.83, "forming_Cl13–Si15_Å": 2.15, "bonded": "Ti to 2 Si; Cl to 1 Ti; Cl to 1 Si; Si to 1 Si and 3 Ti"}}, "at_the_top": {"bonds_to_the_slab_Å": {"Ti1–Si(s)": [2.8, 2.94], "Cl12–Ti(s)": [2.59], "Cl14–Si(s)": [2.23], "Si15–Si(s)": [2.36, 2.61], "Si15–Ti(s)": [2.45, 2.6, 2.75]}, "own_bonds_Å": {"Ti1–C2": 2.4, "Ti1–C4": 2.35, "C2–C4": 1.42, "Ti1–C6": 2.33, "C4–C6": 1.42, "Ti1–C8": 2.37, "C6–C8": 1.42, "Ti1–C10": 2.41, "C2–C10": 1.41, "C8–C10": 1.42, "Ti1–Cl12": 2.47, "Ti1–Cl13": 2.64, "Ti1–Cl14": 2.58, "Cl13–Si15": 2.26}, "bader_charge_e": -0.91, "bader_charges_e": {"Ti1": 1.52, "C2": -0.11, "C4": -0.14, "C6": -0.14, "C8": -0.14, "C10": -0.15, "Cl12": -0.66, "Cl13": -0.71, "Cl14": -0.7, "Si15": 0.01}, "work_function_eV": {"clean": 4.68, "with_it": 4.27}, "d_band_centre_of_the_bonded_atoms_when_clean_eV": 1.11, "moment_of_the_cell_μB": 0.83, "largest_move_of_a_slab_atom_Å": 1.62, "wavenumbers_cm-1": "41i 53 60 74 77 103 114 127 153 159 162 170 195 218 233 245 304 308 337 346 352 587 590 792 799 818 827 828 886 908 1008 1014 1057 1058 1127 1252 1358 1363 1423 1431 3119 3133 3142 3149 3157", "structure_Å": "Ti1 0.00 0.00 2.03; C2 -1.83 0.77 3.38; H3 -2.27 1.75 3.21; C4 -0.71 0.50 4.21; H5 -0.14 1.24 4.78; C6 -0.44 -0.89 4.14; H7 0.36 -1.42 4.65; C8 -1.39 -1.47 3.25; H9 -1.46 -2.52 2.98; C10 -2.24 -0.44 2.78; H11 -3.07 -0.55 2.08; Cl12 -0.13 2.43 1.63; Cl13 1.13 -2.38 1.87; Cl14 2.40 0.69 2.68; Si15 2.45 -1.85 0.10; Si(s) 0.34 0.29 -0.73; Si(s) 2.44 0.49 0.46; Ti(s) -0.59 2.69 -0.90; Si(s) 1.98 -0.81 -2.24; Ti(s) 2.84 -3.27 -1.86; Ti(s) 4.41 -0.54 -0.99; Ti(s) -0.07 -2.24 -0.93"}}, "notes": ["TiCpCl3* is taken as it lands from the gas, with no full bond from its Ti to the slab. A form with one may be much lower, and may be the one in which it lands on another face.", "Whatever has over nine atoms other than H is in a wider cell than the rest. Each energy is taken against its own cell's clean slab."], "notes_on_the_results": {"doubts": ["Si* moves an atom of the slab by 0.77 Å, so it doesn't simply lie on the face as that was cut.", "The top moves an atom of the slab by 1.62 Å, so it doesn't simply lie on the face as that was cut."]}, "run_times": ["a search for a fragment's poses with the learned potential PET-MAD (110 atoms): 641 s on 16 vCPUs (AMD EPYC).", "a search for a step's saddles with the learned potential PET-MAD (111 atoms): 4,862 s on 16 vCPUs (AMD EPYC).", "rev-vdW-DF2 search for a saddle and its ends in our DFT code, with the learned potential PET-MAD choosing the steps (111 atoms): 5,833 s on 16 vCPUs (Intel Xeon).", "rev-vdW-DF2 relaxation of a slab in our DFT code (96 atoms): 48 s on 16 vCPUs (AMD EPYC).", "rev-vdW-DF2 single point on a slab in our DFT code, with a search for lower electronic states, 3 runs (96 to 111 atoms): 40 to 268 s each on 16 vCPUs (AMD EPYC).", "r²SCAN+rVV10 single point on a slab in our DFT code, with a search for lower electronic states, 2 runs (96 to 111 atoms): 135 to 348 s each on 16 vCPUs (AMD EPYC, Intel Xeon).", "optB88-vdW single point on a slab in our DFT code, with a search for lower electronic states, 2 runs (96 to 111 atoms): 49 to 238 s each on 16 vCPUs (AMD EPYC, Intel Xeon).", "RPBE single point on a slab in our DFT code, with a search for lower electronic states, 2 runs (96 to 111 atoms): 27 to 174 s each on 16 vCPUs (AMD EPYC).", "searches for saddles and their ends with a learned potential, and not DFT (111 atoms): 37 s on one shared H100.", "rev-vdW-DF2 force constants of an adsorbate by finite differences in our DFT code, 3 runs (111 atoms): 931 to 1,160 s each on 16 vCPUs (AMD EPYC)."]}